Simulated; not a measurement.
{"step": "AlI3* + CuI* → AlI4* + Cu*", "face": "η₂-CuAl(001)", "about": "Part of a network of reactions for the thermal atomic layer deposition of CuAl on itself. The slab was cut from the crystal at rev-vdW-DF2's lattice (a = 12.064, b = 4.085, c = 6.914 Å), and is 11.3 Å thick, with its lowest 70% of atoms held and Al and Cu outermost. That cell is monoclinic, with β = 124.9°. In rev-vdW-DF2 it had the lowest surface energy of 43 endings of 6 low-index faces that aren't polar, each in its smallest cell, at chemical potentials midway between those of the film's equilibria with its two neighbouring solids. In rev-vdW-DF2's tests of this slab with Cl, CO and an adatom, a finer k-mesh than the energies' moved an energy of adsorption by up to 0.02 eV (1.6%), a wider cell (where the site was the same) by 0.01 eV (1.1%), and more held layers by 0.05 eV (3.6%), where the percentages are of those energies' mean size. The film is taken to be this form of the crystal, though it may grow in another, or be amorphous.", "method": "Plane-wave PAW DFT in our DFT code. rev-vdW-DF2 made the structures and vibrations, from starts that learned potentials proposed, and r²SCAN+rVV10, optB88-vdW and RPBE are single points on those structures. optB88-vdW is close kin to rev-vdW-DF2, so their agreement shows little, and RPBE has no dispersion, so it binds large fragments too weakly. A star marks what is adsorbed. Each fragment is alone in its cell on a clean face, where a film that grows is crowded and rough. Energies are electronic, with no zero-point energy unless they say so. The slab is Al60Cu55, with its lowest 80 atoms held, in a cell of 1.23 nm² by 30 Å, with a dipole correction. Its k-mesh is 2×2 shifted for structures and 3×3 shifted for energies, which are extrapolated from a Gaussian smearing of 0.2 eV. Each energy had a search for lower electronic states. rev-vdW-DF2's also tested for a magnet, and the other methods have spin only where it found one. Wavenumbers are with the slab held still, so by the reduced mass the stretch of a bond to one of its atoms is too low, by up to about half where that atom is much the lighter. Reactants and products are each at their lowest found, and apart, from runs that aren't among those timed here. For a metal complex that any cycle doses, a whole silane, H2, O2, O3 and N2O, that is only among the forms in which it lands from the gas. Atoms count as bonded within 1.22 times the sum of their covalent radii plus 0.1 Å, and hollows of different stacking aren't told apart.", "search": "The learned potential PET-MAD began 36 scans and 80 guesses with the bonds half made, and refined the lowest, which it also tried at 24 other places. Another learned potential climbed from 32 copies of the lowest tops. DFT tried 1 of the lowest paths, and a lower one may exist. Moves between sites and conformers are taken to be faster than the step. One calculator jumped between all these structures, which is the likely cause of any warning on its trajectory's energy.", "known_errors": ["Against 15 barriers of small molecules on Ru, Rh, Ir and NiAl, derived from measurements (three are those of functionals that match molecular beams, one of them RPBE), the mean absolute error was 0.41 eV (46% of the mean size) in rev-vdW-DF2, 0.50 (55%) in r²SCAN+rVV10, 0.35 (39%) in optB88-vdW and 0.16 (18%) in RPBE. On average rev-vdW-DF2 put the 7 from the gas 0.56 eV (77%) too low, the 5 splittings on the surface 0.29 eV (31%) too low and the 3 recombinations 0.28 eV (22%) too high. In rev-vdW-DF2, 29 differences between them of over 0.2 eV (0.87 on average) were 58% off, and 86% had the right sign. So rev-vdW-DF2 missed our pass mark (0.2 eV and 25%, with differences under 50% off and 85% right in sign). RPBE met it. Trends between faces are barely tested. No measured case had a halogen, a precursor or a large ligand, or was on Mo or a silicide.", "In all 26 whole reactions that were checked against tabulated enthalpies (of metal halides, carbonyls and RuO₄), all four methods put the way from the gaseous precursor to the film too far uphill, by a mean 1.6 to 1.9 eV a molecule (47% to 57% of the mean size). Their spread doesn't show this error, and how it's shared among the steps is unknown.", "A random 162 steps were searched again on PET-MAD alone, about three times as hard and from another seed. In rev-vdW-DF2 its top was over 0.1 eV lower (about 14% of a typical barrier) in 24, and that much higher in 11. Only 10 of the lower ones were converged saddles that lead to the products, and those were at most 0.5 eV lower.", "As a test of the program alone, VASP made r²SCAN+rVV10 single points on the same structures for 1099 steps of smaller fragments without spin. Its barriers differed from our DFT code's by a mean 0.004 eV (0.6% of their mean size), and by at most 0.03."], "outcome": "On the lowest proposed path DFT couldn't converge this step's saddle, so the barrier is only an estimate, which may be too high or too low. The top is no stationary point: DFT relaxed it with its reacting coordinates held where PET-MAD's path was highest, and with springs on any other bond within the adsorbate that was about to part. ", "reaction_energy_eV": {"rev-vdW-DF2": 0.39, "r²SCAN+rVV10": 0.66, "optB88-vdW": 0.34, "RPBE": 0.67, "range": "0.33 eV, 64% of their mean size (0.32 eV without RPBE)", "signs": "agree"}, "in_rev-vdW-DF2": {"apart": {"AlI3*": "Al to 1 Cu; I to 1 Al (×2)", "CuI*": "Cu to 3 Al and 2 Cu; I to 1 Al", "AlI4*": "Al to 1 Cu; I to 1 Al (×4)", "Cu*": "Cu to 3 Al and 2 Cu"}, "at_the_top": {"bonds_to_the_slab_Å": {"Al1–Cu(s)": [2.4], "Al1–Al(s)": [3.05, 3.09], "I2–Al(s)": [2.8, 2.93], "I3–Cu(s)": [2.87], "Cu5–Al(s)": [2.44, 2.52, 2.56], "Cu5–Cu(s)": [2.46, 2.56], "I6–Al(s)": [2.92, 2.96]}, "own_bonds_Å": {"Al1–I2": 3.13, "Al1–I3": 2.78, "Al1–I4": 2.53, "Al1–I6": 3.19}, "bader_charge_e": -1.6, "bader_charges_e": {"Al1": 1.55, "I2": -0.69, "I3": -0.56, "I4": -0.69, "Cu5": -0.59, "I6": -0.62}, "work_function_eV": {"clean": 4.09, "with_it": 4.87}, "d_band_centre_of_the_bonded_atoms_when_clean_eV": -3.57, "largest_move_of_a_slab_atom_Å": 0.33, "wavenumbers_cm-1": "9i 19 23 30 32 51 55 59 66 69 86 94 100 113 132 144 217 362", "structure_Å": "Al1 0.00 0.00 2.33; I2 -1.91 -2.48 2.35; I3 -2.38 1.31 2.92; I4 1.20 -0.83 4.40; Cu5 4.16 1.82 1.09; I6 1.16 2.97 2.39; Al(s) -1.95 -0.68 0.04; Cu(s) 0.49 -0.29 0.00; Al(s) -0.36 2.02 0.08; Al(s) -1.81 -4.22 0.17; Cu(s) -2.89 1.68 0.12; Cu(s) 4.24 1.96 -1.36; Al(s) 2.81 3.67 0.04; Al(s) 6.42 1.56 -0.07; Cu(s) 5.34 3.84 0.05; Al(s) 2.99 -0.13 0.20"}}, "notes": ["Past the top further bonds part, to give AlI3* + Cu* + I*, so the path doesn't end at the equation's products, and any backward rate follows only from detailed balance."], "run_times": ["a search for a fragment's poses with the learned potential PET-MAD (119 atoms): 907 s on 16 vCPUs (AMD EPYC).", "a search for a step's saddles with the learned potential PET-MAD (121 atoms): 4,929 s on 16 vCPUs (AMD EPYC).", "rev-vdW-DF2 search for a saddle and its ends in our DFT code, with the learned potential PET-MAD choosing the steps (121 atoms): 6,071 s on 16 vCPUs (Intel Xeon).", "rev-vdW-DF2 relaxation of a slab in our DFT code (115 atoms): 109 s on 16 vCPUs (Intel Xeon).", "rev-vdW-DF2 single point on a slab in our DFT code, with a search for lower electronic states, 3 runs (115 to 121 atoms): 36 to 560 s each on 16 vCPUs (AMD EPYC).", "r²SCAN+rVV10 single point on a slab in our DFT code, with a search for lower electronic states, 2 runs (115 to 121 atoms): 228 to 312 s each on 16 vCPUs (AMD EPYC).", "optB88-vdW single point on a slab in our DFT code, with a search for lower electronic states, 2 runs (115 to 121 atoms): 124 to 135 s each on 16 vCPUs (Intel Xeon).", "RPBE single point on a slab in our DFT code, with a search for lower electronic states, 2 runs (115 to 121 atoms): 85 to 240 s each on 16 vCPUs (AMD EPYC, Intel Xeon).", "searches for saddles and their ends with a learned potential, and not DFT (121 atoms): 24 s on one shared H100.", "rev-vdW-DF2 force constants of an adsorbate by finite differences in our DFT code (121 atoms): 1,680 s on 16 vCPUs (Intel Xeon)."]}